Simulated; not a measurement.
{"formula": "C6H15BaO13P3", "space_group": "P-1", "property": "effective masses", "method": {"name": "r²SCAN+rVV10 without spin–orbit coupling or phonons, as the bare bands' conductivity masses, averaged over each edge's carriers at 300 K", "program": "The DFT code and BoltzTraP2 26.3.1"}, "notes": ["A carrier's mass is the harmonic mean over directions.", "The distance to the next band is the least at one k-point, among the states within 0.1 eV of the edge.", "Values are capped at 50 mₑ. A heavier mass is only rough, and the interpolation's noise can make it far too light.", "Coordinates of k are in the reciprocal axes of the conventional cell.", "The remaining notes are on the crystal's structure and ground state.", "The gap in r²SCAN+rVV10 is typically 20 to 30% too narrow, by our tests."], "caution": "Some of these results are doubtful; see the notes after them.", "structure": {"cell": {"a": 7.172, "b": 11.08, "c": 11.073, "alpha": 65.74, "beta": 74.04, "gamma": 73.32}, "sites": [["Ba", "2i", 0.147, 0.3574, 0.2654], ["H", "2i", 0.113, 0.8365, 0.463], ["H", "2i", 0.0923, 0.0685, 0.5227], ["H", "2i", 0.1261, 0.6642, 0.2165], ["H", "2i", 0.1543, 0.0226, 0.2162], ["H", "2i", 0.1674, 0.1928, 0.7897], ["H", "2i", 0.1855, 0.8527, 0.7334], ["H", "2i", 0.2108, 0.4513, 0.5163], ["H", "2i", 0.3078, 0.3529, 0.9181], ["H", "2i", 0.3013, 0.6228, 0.5379], ["H", "2i", 0.2506, 0.2975, 0.5422], ["H", "2i", 0.337, 0.4876, 0.662], ["H", "2i", 0.3507, 0.6284, 0.8425], ["H", "2i", 0.4461, 0.7813, 0.9723], ["H", "2i", 0.4862, 0.5028, 0.8141], ["H", "2i", 0.4853, 0.8434, 0.3911], ["C", "2i", 0.1465, 0.1216, 0.0042], ["C", "2i", 0.1962, 0.0116, 0.1188], ["C", "2i", 0.2047, 0.1074, 0.8789], ["C", "2i", 0.3019, 0.888, 0.1083], ["C", "2i", 0.3142, 0.9855, 0.8671], ["C", "2i", 0.3615, 0.8761, 0.9821], ["P", "2i", 0.0262, 0.2854, 0.012], ["P", "2i", 0.346, 0.7388, 0.2546], ["P", "2i", 0.4064, 0.9686, 0.7059], ["O", "2i", 0.0075, 0.1491, 0.4731], ["O", "2i", 0.0781, 0.6327, 0.1062], ["O", "2i", 0.0933, 0.7273, 0.8488], ["O", "2i", 0.1577, 0.6752, 0.2944], ["O", "2i", 0.2021, 0.3538, 0.9991], ["O", "2i", 0.2301, 0.3863, 0.4734], ["O", "2i", 0.2371, 0.5518, 0.609], ["O", "2i", 0.2405, 0.9335, 0.6656], ["O", "2i", 0.3462, 0.774, 0.3731], ["O", "2i", 0.4019, 0.1283, 0.2895], ["O", "2i", 0.4129, 0.1142, 0.5996], ["O", "2i", 0.4687, 0.3552, 0.785], ["O", "2i", 0.4884, 0.583, 0.8288]], "relaxed_in": "r²SCAN+rVV10", "starting_structure": "a measured one from the Crystallography Open Database"}, "values": {"electron_mass_mₑ": 4.9, "electron_masses_by_direction_mₑ": {"along a": 1.6, "at 17° from b": "over 50", "normal to the ab plane": "over 50"}, "electron_density_of_states_mass_mₑ": 7.0, "effective_density_of_conduction_states_at_300_K_per_cm3": 4.6e+20, "conduction_bottom_at": "zone-boundary point k = (0, 0.5, 0.5)", "distance_to_the_next_conduction_band_eV": 0.11, "hole_mass_mₑ": 3.0, "hole_masses_by_direction_mₑ": {"along a": 1.0, "at 16° from c": "over 50", "at 4° from the normal to the ac plane": "over 50"}, "hole_density_of_states_mass_mₑ": 6.3, "effective_density_of_valence_states_at_300_K_per_cm3": 3.9e+20, "valence_top_at": "zone-boundary point k = (0, 0, 0.5)", "distance_to_the_next_valence_band_eV": 0.18}, "ground_state": {"method": "r²SCAN+rVV10", "program": "dft", "energy_above_hull_meV_per_atom": 96, "magnetic_order": "none"}, "notes_on_the_results": {"notes": ["Electrons, whose edge lies at the zone-boundary point k = (0, 0.5, 0.5): 1.64 mₑ along a, 210 at 17° from b and 3500 normal to the ab plane, with a harmonic mean of 4.87. Their density-of-states mass, with all bands and valleys, is 6.99 mₑ. At the edge's own wavevector, the next band lies 0.17 eV higher. Among the states within 0.1 eV of the edge, that vertical distance falls to about 0.11 eV.", "The valence band comes within 0.02 eV of its top at the zone-boundary point k = (0, 0.5, 0.5) too.", "Holes, whose edge lies at the zone-boundary point k = (0, 0, 0.5): 1.01 mₑ along a, 760 at 16° from c and 4400 at 4° from the normal to the ac plane, with a harmonic mean of 3.04. Their band comes within 0.02 eV of that edge at the zone-boundary point k = (0, 0.5, 0.5), where the gap counts as direct. Their density-of-states mass, with all bands and valleys, is 6.26 mₑ. At the edge's own wavevector, the next band lies 0.25 eV lower. Among the states within 0.1 eV of the edge, that vertical distance falls to about 0.18 eV."], "on_the_method": {"known_error": "We have no test on bands as narrow as its electrons' and holes', whose masses depend strongly on the functional, and whose real carriers often hop as small polarons."}}, "run_times": {"this_property": ["r²SCAN+rVV10 single point with band energies, 5 runs (76 atoms, 12 k-points): from 25 s (bands at 37 k-points) to 2.3 min (bands at 247 k-points) on 16 vCPUs, summing to 8.3 min.", "BoltzTraP2, band interpolation and Boltzmann transport (76 atoms, 7 bands, 520 irreducible k-points): 5 s on 4 vCPUs (AMD EPYC).", "Together these used 2.2 vCPU-hours."]}}